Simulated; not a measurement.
{"formula": "MnBPO4(OH)2", "space_group": "P3_121", "property": "orbital make-up of the electronic states", "method": {"name": "r²SCAN+U (U = 1.7 eV on Mn), with Löwdin's projections of the states", "program": "our DFT code", "known_error": "In our tests on eleven compounds of Cr to Ni, VASP's U, which acts on other orbitals than our DFT code's, gave the d states 1 to 9 points more of the valence edge, in one made the lowest empty state another band's, and moved the d states' centre up by up to 0.4 eV and the anion's p down by up to 0.6 in the five where those were compared, while another choice of orbitals often changes a share by 10 to 60% of itself."}, "notes": ["Our DFT code projects the states on free atoms' orbitals, made orthogonal by Löwdin's method, and our own script averages over energy, so counts and shares are approximate.", "A shell's centre is the mean energy of the middle 80% of its filled states, over all its element's atoms, and its marks are the means around their 10% and 90% points. Its count includes its share of the bonds, so a formally empty shell has one too.", "What a shell has below the lowest energy that is counted, as in the 2s bands of N, O and F, is left out, so its count can be short.", "Energies are from the valence-band top, and states are counted down to −12 eV. A shell may have gaps between its marks, so its centre is a mean and needn't be a level. Weight in a distant band can pull a mark far out, and the centre too.", "The U lowers the filled states of the shell that it acts on and raises the empty ones, so these figures depend on its size.", "The shares of the highest filled and the lowest empty state are means over any states that are degenerate with them. Those within 0.3 eV can differ, since a flatter band nearby can outweigh that state.", "The remaining notes are on the crystal's structure and ground state.", "In our tests on oxides of divalent Mn or Ni, the gap in r²SCAN with a U was mostly too narrow, by up to 1.8 eV.", "r²SCAN+U can choose the wrong magnetic order, or give one to a crystal that really has none."], "caution": "Some of these results are doubtful; see the notes after them.", "structure": {"cell": {"a": 7.559, "c": 12.937}, "sites": [["Mn", "3a", 0.1229, 0, "1/3"], ["Mn", "3b", 0.2558, 0, "5/6"], ["H", "6c", 0.0241, 0.6262, 0.267], ["H", "6c", 0.2851, 0.5995, 0.0709], ["B", "6c", 0.2404, 0.5483, 0.5379], ["P", "6c", 0.0881, 0.3334, 0.9014], ["O", "6c", 0.0137, 0.2248, 0.3343], ["O", "6c", 0.0453, 0.4571, 0.4827], ["O", "6c", 0.0773, 0.8658, 0.4899], ["O", "6c", 0.1544, 0.7508, 0.275], ["O", "6c", 0.2087, 0.5852, 0.1341], ["O", "6c", 0.2453, 0.7145, 0.6025]], "relaxed_in": "r²SCAN+U (U = 1.7 eV on Mn)", "starting_structure": "a calculated one from the Materials Cloud three-dimensional crystals database, as copied in the data set Massive Atomic Diversity"}, "values": {"filled_shells": {"Mn 3d": {"electrons_per_atom": 5.2, "centre_eV": -1.83, "lower_mark_eV": -4.6, "upper_mark_eV": -0.2}, "H 1s": {"electrons_per_atom": 0.3, "centre_eV": -7.57, "lower_mark_eV": -9.1, "upper_mark_eV": -4.5}, "B 2p": {"electrons_per_atom": 1.1, "centre_eV": -7.26, "lower_mark_eV": -9.4, "upper_mark_eV": -4.2}, "P 3p": {"electrons_per_atom": 1.1, "centre_eV": -6.43, "lower_mark_eV": -9.1, "upper_mark_eV": -3.4}, "O 2p": {"electrons_per_atom": 5.0, "centre_eV": -4.26, "lower_mark_eV": -8.4, "upper_mark_eV": -1.7}}, "shares_within_0.3_eV_of_the_valence_band_top_percent": {"Mn 3d": 59, "O 2p": 36, "P 3p": 1, "the rest": 4}, "shares_within_0.3_eV_of_the_conduction_band_bottom_percent": {"H 1s": 15, "Mn 3d": 12, "O 2p": 4, "B 2p": 1, "P 3p": 1, "the rest": 69}, "shares_of_the_highest_filled_state_percent": {"Mn 3d": 57, "O 2p": 38, "P 3p": 1, "the rest": 4}, "shares_of_the_lowest_empty_state_percent": {"H 1s": 16, "Mn 3d": 8, "O 2p": 3, "the rest": 74}}, "ground_state": {"method": "r²SCAN+U", "program": "our DFT code", "energy_above_hull_meV_per_atom": 0, "magnetic_order": "ferrimagnetic", "kind_of_order_is_decided_in_this_method": false}, "notes_on_the_results": {"notes": ["The rest of the states lies in shells that aren't named, such as most elements' outer s, or in no orbital, as between the atoms. At the conduction-band bottom it is so large that the named shells are a poor description. Most metals' empty p shells aren't projected on, so their neighbours' counts and shares take in part of that weight.", "The remaining notes are on the crystal's structure and ground state.", "The magnetic order is undecided, since the lowest states are too close to rank with confidence. Its opposed Mn moments are equal, as in an antiferromagnet, and it counts as ferrimagnetic only because no symmetry relates their sites."]}, "run_times": {"this_property": ["Our DFT code, r²SCAN+U single point with density of states (66 atoms, 48 k-points, 405-point k-mesh for the density of states, spin-polarised): 7.0 min on 16 vCPUs (AMD EPYC)."]}}